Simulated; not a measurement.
{"series": "Ions by the loss of F from SiF₃₋ₙBrₙ, in the gas", "what_changes": "the number of F ligands that Br replaces, n", "about": "These values are gathered from the members' own records, and the series may have further members that aren't given here. A pair of members is compared in the methods that have both. The methods disagree on it if two put it in opposite orders, each by more than any stated margin, and it's otherwise too close to tell if one is within that margin. Signs are counted likewise. A percentage is null where the mean size is within the margin. Agreement between methods doesn't show that they're right.", "quantities": [{"quantity": "the threshold at 0 K of dissociative attachment, with the electron on what is lost, in eV", "methods_and_checks": ["A threshold is the least energy that an electron has to bring for the parts at rest, with no barrier or resonance calculated, and a negative one means that the step gives out energy. Single points in PySCF, in a triple-zeta basis with diffuse functions (quadruple zeta for CCSD(T)), on ωB97X-D3(BJ) structures, with a shared spin–orbit shift and, unless the value is vertical, zero-point energy. A member may never have been made. Each ion has the lowest form that any start reached. Other isomers weren't searched for, and may lie lower. Thresholds of attachment aren't checked against measurements."], "members": [{"member": "e⁻ + SiF3 → SiF2 + F⁻", "ωB97M-V": 0.94, "PBE0-D3(BJ)": 1.29, "r²SCAN-D4": 1.5, "B2GP-PLYP-D3(BJ)": 1.16, "CCSD(T)": 1.16}, {"member": "e⁻ + SiF2Br → SiFBr + F⁻", "ωB97M-V": 1.09, "PBE0-D3(BJ)": 1.38, "r²SCAN-D4": 1.57, "B2GP-PLYP-D3(BJ)": 1.26, "CCSD(T)": 1.25}, {"member": "e⁻ + SiFBr2 → SiBr2 + F⁻", "ωB97M-V": 1.17, "PBE0-D3(BJ)": 1.41, "r²SCAN-D4": 1.59, "B2GP-PLYP-D3(BJ)": 1.29, "CCSD(T)": 1.29}], "agreement": {"margin": 0.05, "all methods": {"on_each_member's_sign": {"agree": 3, "disagree": 0}, "on_each_pair's_order": {"agree": 2, "disagree": 0, "too_close_to_tell": 1}}, "PBE0-D3(BJ) against ωB97M-V": {"on_each_member's_sign": {"agree": 3, "disagree": 0}, "on_each_pair's_order": {"agree": 2, "disagree": 0, "too_close_to_tell": 1}, "mean_difference": 0.293, "mean_absolute_difference_as_percent_of_the_mean_size": 27.5, "mean_absolute_difference_in_changes_between_members_as_percent_of_their_mean_size": 47.8}, "r²SCAN-D4 against ωB97M-V": {"on_each_member's_sign": {"agree": 3, "disagree": 0}, "on_each_pair's_order": {"agree": 2, "disagree": 0, "too_close_to_tell": 1}, "mean_difference": 0.487, "mean_absolute_difference_as_percent_of_the_mean_size": 45.6, "mean_absolute_difference_in_changes_between_members_as_percent_of_their_mean_size": 60.9}, "B2GP-PLYP-D3(BJ) against ωB97M-V": {"on_each_member's_sign": {"agree": 3, "disagree": 0}, "on_each_pair's_order": {"agree": 2, "disagree": 0, "too_close_to_tell": 1}, "mean_difference": 0.17, "mean_absolute_difference_as_percent_of_the_mean_size": 15.9, "mean_absolute_difference_in_changes_between_members_as_percent_of_their_mean_size": 43.5}, "CCSD(T) against ωB97M-V": {"on_each_member's_sign": {"agree": 3, "disagree": 0}, "on_each_pair's_order": {"agree": 2, "disagree": 0, "too_close_to_tell": 1}, "mean_difference": 0.167, "mean_absolute_difference_as_percent_of_the_mean_size": 15.6, "mean_absolute_difference_in_changes_between_members_as_percent_of_their_mean_size": 43.5}}}, {"quantity": "the threshold at 0 K of dissociative ionisation, in eV", "methods_and_checks": ["A threshold is the least energy that an electron has to bring for the parts at rest, with no barrier or resonance calculated, and a negative one means that the step gives out energy. Single points in PySCF, in a triple-zeta basis with diffuse functions (quadruple zeta for CCSD(T)), on ωB97X-D3(BJ) structures, with a shared spin–orbit shift and, unless the value is vertical, zero-point energy. A member may never have been made. Each ion has the lowest form that any start reached. Other isomers weren't searched for, and may lie lower. The check that follows covers only the members that are marked as within it. On 16 measured thresholds of dissociative ionisation (of halomethanes, three hydrides and three carbonyls), ωB97M-V is off by a mean of 0.25 eV (2.1%), which passes the limit of 3% that was set beforehand, as do its trends."], "members": [{"member": "e⁻ + SiF3 → SiF2⁺ + F + 2 e⁻", "ωB97M-V": 15.06, "PBE0-D3(BJ)": 15.12, "r²SCAN-D4": 15.23, "B2GP-PLYP-D3(BJ)": 15.15, "CCSD(T)": 15.27}, {"member": "e⁻ + SiF2Br → SiFBr⁺ + F + 2 e⁻", "ωB97M-V": 14.3, "PBE0-D3(BJ)": 14.32, "r²SCAN-D4": 14.45, "B2GP-PLYP-D3(BJ)": 14.36, "CCSD(T)": 14.47}, {"member": "e⁻ + SiFBr2 → SiBr2⁺ + F + 2 e⁻", "ωB97M-V": 13.78, "PBE0-D3(BJ)": 13.74, "r²SCAN-D4": 13.87, "B2GP-PLYP-D3(BJ)": 13.79, "CCSD(T)": 13.89}], "agreement": {"margin": 0.05, "all methods": {"on_each_member's_sign": {"agree": 3, "disagree": 0}, "on_each_pair's_order": {"agree": 3, "disagree": 0}}, "PBE0-D3(BJ) against ωB97M-V": {"on_each_member's_sign": {"agree": 3, "disagree": 0}, "on_each_pair's_order": {"agree": 3, "disagree": 0}, "mean_difference": 0.0133, "mean_absolute_difference_as_percent_of_the_mean_size": 0.3, "mean_absolute_difference_in_changes_between_members_as_percent_of_their_mean_size": 7.8}, "r²SCAN-D4 against ωB97M-V": {"on_each_member's_sign": {"agree": 3, "disagree": 0}, "on_each_pair's_order": {"agree": 3, "disagree": 0}, "mean_difference": 0.137, "mean_absolute_difference_as_percent_of_the_mean_size": 1.0, "mean_absolute_difference_in_changes_between_members_as_percent_of_their_mean_size": 6.2}, "B2GP-PLYP-D3(BJ) against ωB97M-V": {"on_each_member's_sign": {"agree": 3, "disagree": 0}, "on_each_pair's_order": {"agree": 3, "disagree": 0}, "mean_difference": 0.0533, "mean_absolute_difference_as_percent_of_the_mean_size": 0.4, "mean_absolute_difference_in_changes_between_members_as_percent_of_their_mean_size": 6.2}, "CCSD(T) against ωB97M-V": {"on_each_member's_sign": {"agree": 3, "disagree": 0}, "on_each_pair's_order": {"agree": 3, "disagree": 0}, "mean_difference": 0.163, "mean_absolute_difference_as_percent_of_the_mean_size": 1.1, "mean_absolute_difference_in_changes_between_members_as_percent_of_their_mean_size": 7.8}}}, {"quantity": "the threshold at 0 K of dissociative attachment, with the electron on what remains, in eV", "methods_and_checks": ["A threshold is the least energy that an electron has to bring for the parts at rest, with no barrier or resonance calculated, and a negative one means that the step gives out energy. Single points in PySCF, in a triple-zeta basis with diffuse functions (quadruple zeta for CCSD(T)), on ωB97X-D3(BJ) structures, with a shared spin–orbit shift and, unless the value is vertical, zero-point energy. A member may never have been made. Each ion has the lowest form that any start reached. Other isomers weren't searched for, and may lie lower. Thresholds of attachment aren't checked against measurements."], "members": [{"member": "e⁻ + SiF3 → SiF2⁻ + F", "ωB97M-V": 4.07, "PBE0-D3(BJ)": 4.05, "r²SCAN-D4": 4.29, "B2GP-PLYP-D3(BJ)": 4.24, "CCSD(T)": 4.25}, {"member": "e⁻ + SiF2Br → SiFBr⁻ + F", "ωB97M-V": 3.59, "PBE0-D3(BJ)": 3.54, "r²SCAN-D4": 3.76, "B2GP-PLYP-D3(BJ)": 3.7, "CCSD(T)": 3.68}, {"member": "e⁻ + SiFBr2 → SiBr2⁻ + F", "ωB97M-V": 3.16, "PBE0-D3(BJ)": 3.08, "r²SCAN-D4": 3.29, "B2GP-PLYP-D3(BJ)": 3.21, "CCSD(T)": 3.18}], "agreement": {"margin": 0.05, "all methods": {"on_each_member's_sign": {"agree": 3, "disagree": 0}, "on_each_pair's_order": {"agree": 3, "disagree": 0}}, "PBE0-D3(BJ) against ωB97M-V": {"on_each_member's_sign": {"agree": 3, "disagree": 0}, "on_each_pair's_order": {"agree": 3, "disagree": 0}, "mean_difference": -0.05, "mean_absolute_difference_as_percent_of_the_mean_size": 1.4, "mean_absolute_difference_in_changes_between_members_as_percent_of_their_mean_size": 6.6}, "r²SCAN-D4 against ωB97M-V": {"on_each_member's_sign": {"agree": 3, "disagree": 0}, "on_each_pair's_order": {"agree": 3, "disagree": 0}, "mean_difference": 0.173, "mean_absolute_difference_as_percent_of_the_mean_size": 4.8, "mean_absolute_difference_in_changes_between_members_as_percent_of_their_mean_size": 9.9}, "B2GP-PLYP-D3(BJ) against ωB97M-V": {"on_each_member's_sign": {"agree": 3, "disagree": 0}, "on_each_pair's_order": {"agree": 3, "disagree": 0}, "mean_difference": 0.11, "mean_absolute_difference_as_percent_of_the_mean_size": 3.0, "mean_absolute_difference_in_changes_between_members_as_percent_of_their_mean_size": 13.2}, "CCSD(T) against ωB97M-V": {"on_each_member's_sign": {"agree": 3, "disagree": 0}, "on_each_pair's_order": {"agree": 3, "disagree": 0}, "mean_difference": 0.0967, "mean_absolute_difference_as_percent_of_the_mean_size": 2.7, "mean_absolute_difference_in_changes_between_members_as_percent_of_their_mean_size": 17.6}}}]}